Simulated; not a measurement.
{"formula": "Zr0.95Sn0.05O2", "space_group": "P2_1/c", "property": "random alloy", "of": {"alloy": "Zr1-xSnxO2", "x": 0.05}, "method": {"name": "r²SCAN on a special quasirandom cell of 120 atoms, at 0 K and without the entropy of mixing; the gap is HSE06's without spin–orbit coupling, self-consistent on one k-point, plus what a dense mesh adds in the end members, and with degenerate band edges averaged", "program": "The DFT code, and icet 4.0 for the arrangement"}, "notes": ["A point with no name holds a band edge of an end member, and in the alloy may lie on a valley's slope.", "In our tests two codes' mixing energies differed by up to 1.3 meV per atom, which here would be 0.08 eV in the interaction parameter.", "The cell holds only 2 Sn atoms, so it is a rough stand-in for a random alloy.", "The distances are means over each shared site's 7 nearest atoms.", "Our list of phases has no other structure of this formula, so none was compared.", "Coordinates of k are in the reciprocal axes of the conventional cell."], "structure": {"cell": {"a": 5.154, "b": 5.214, "c": 5.341, "beta": 99.21}, "sites": [[{"Zr": 0.95, "Sn": 0.05}, "4e", 0.2245, 0.0411, 0.2904], ["O", "4e", 0.0503, 0.7433, 0.5246], ["O", "4e", 0.4318, 0.1706, 0.652]], "relaxed_in": "r²SCAN", "starting_structure": "one between the relaxed ZrO2 and SnO2, both begun in the structure of ZrO2, which is a measured one from the Crystallography Open Database"}, "values": {"band_gap_eV": 5.05, "band_gap_with_spin_orbit_eV": 5.05, "gap_type": "indirect", "valence_top_at": "Γ", "conduction_bottom_at": "zone-boundary point k = (0.5, 0, 0)", "least_direct_gap_eV": 5.12, "gaps_to_the_conduction_edge_at_other_points_eV": {"near k = (0.45, 0, 0.14)": 5.1}, "bowing_at_this_x_eV": null, "end_members_gaps_in_this_structure_eV": {"ZrO2": 5.21}, "mixing_energy_meV_per_atom": 8.3, "interaction_parameter_eV_per_shared_site": 0.524, "formation_energy_eV_per_atom": -3.639, "density_g_per_cm3": 5.84, "volume_Å3_per_atom": 11.81, "volume_above_vegards_law_percent": -0.1, "mean_nearest_neighbour_distances_Å": {"Zr–O": 2.16, "Sn–O": 2.15}}, "ground_state": {"method": "r²SCAN", "program": "dft", "energy_above_hull_meV_per_atom": 8}, "notes_on_the_results": {"notes": ["The bowing has no value, since the end members' structures differ too much. Taken as they stand, the gaps would give 4.53 eV.", "That figure is of the gap from Γ to zone-boundary point k = (0.5, 0, 0), which is 5.21 eV in ZrO2 and 6.39 in SnO2.", "In the form that it relaxes to, SnO2 has a gap of 3.13 eV.", "SnO2 relaxes far from this structure, into space group Pbcn, and the mixing energy and Vegard's law are taken from that form.", "The structure is the supercell's average, in ZrO2's symmetry, and the atoms lie up to 0.09 Å from its sites. A learned potential took the relaxation's first steps, and DFT finished it.", "The formation energy is relative to grey Sn, ω-Zr (lower in r²SCAN than its usual form) and O₂ molecules."], "on_the_method": {"known_error": "In our tests on crystals other than halides to which it gave 4 to 6 eV, HSE06 missed 14 measured band gaps by 0.4 eV on average, nearly always too narrow, and 28 edges of absorption by as much, either way."}}, "run_times": {"this_property": ["r²SCAN single point, 7 runs (12 atoms): from 6 s (256 k-points) to 39 s (90 k-points, spin-polarised) on 4 vCPUs, summing to 2.1 min.", "r²SCAN relaxation, 4 runs (12 atoms): from 5 s (48 k-points, 2 steps) to 80 s (72 k-points, 13 steps) on 4 vCPUs, summing to 2.9 min.", "r²SCAN relaxation (120 atoms, 2×2×2 k-mesh, 6 steps): 5.4 min on 16 vCPUs (AMD EPYC).", "r²SCAN single point with band energies, 2 runs: 5 s (12 atoms, 72 k-points, bands at 148 k-points) and 2.5 min (120 atoms, 1 k-point, bands at 3 k-points) on 16 vCPUs.", "r²SCAN single point with band energies, 6 runs (12 atoms): from 6 s (72 k-points, bands at 31 k-points) to 10 s (72 k-points, bands at 11 k-points) on 4 vCPUs, summing to 42 s.", "The learned potential PET-MAD, first guess at the structure, which DFT may not use (12 atoms): 16 s on 4 vCPUs (AMD EPYC).", "The learned potential PET-MAD, relaxations of the shaken end members, with the choice of their supercell (120 atoms): 68 s on 4 vCPUs (AMD EPYC).", "HSE06 single point with band energies, 4 runs (12 atoms, bands at 5 k-points): from 29 s (40 k-points) to 67 s (64 k-points) on 16 vCPUs (AMD EPYC), summing to 3.7 min.", "icet and the learned potential PET-MAD, search for a special quasirandom structure, and its relaxation to start DFT from (120 atoms): 96 s on 4 vCPUs (AMD EPYC).", "r²SCAN+SOC single point with band energies, 2 runs (12 atoms, 10 k-points, bands at 5 k-points): 42 to 46 s each on 4 vCPUs (AMD EPYC).", "HSE06 single point with unfolded bands (120 atoms, 1 k-point, bands at 3 k-points): 29 min on 16 vCPUs (AMD EPYC).", "Together these used 12 vCPU-hours.", "Its runs, timed or not, include those on its pure end members."]}}